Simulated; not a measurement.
{"formula": "BaAgZnGa2", "space_group": "I-4m2", "property": "electric field gradients and quadrupole couplings", "method": {"name": "r²SCAN", "program": "dft", "known_error": "In our tests on 74 crystals, 83 quadrupole couplings of various elements lay typically 10% from the measured ones, and within 25% four times in five, though small ones can be far off."}, "notes": ["The gradients are for atoms at rest. Vzz is the tensor's principal value of largest size. A coupling is the size of eQVzz/h, for the isotope's tabulated quadrupole moment Q (Stone, IAEA, INDC(NDS)-0833, 2021)."], "caution": "Some of these results are doubtful; see the notes after them.", "values": {"sites": {"Ba": {"Vzz_1e21_V_per_m2": 3.49, "asymmetry": 0.0, "isotope": "137Ba", "quadrupole_coupling_size_MHz": 19.9, "highest_NQR_line_MHz": 9.95}, "Ag": {"Vzz_1e21_V_per_m2": 5.15, "asymmetry": 0.0}, "Zn": {"Vzz_1e21_V_per_m2": 0.08, "asymmetry": 0.0, "isotope": "67Zn", "quadrupole_coupling_size_MHz": 0.25, "highest_NQR_line_MHz": 0.075}, "Ga": {"Vzz_1e21_V_per_m2": -2.14, "asymmetry": 0.19, "Vzz_axis": "at right angles to c", "isotope": "69Ga", "quadrupole_coupling_size_MHz": 8.86, "highest_NQR_line_MHz": 4.46}}}, "structure": {"cell": {"a": 4.67, "c": 10.404}, "sites": [["Ba", "2a", 0, 0, 0], ["Ag", "2c", 0, 0.5, 0.25], ["Zn", "2d", 0, 0.5, 0.75], ["Ga", "4e", 0, 0, 0.3751]], "relaxed_in": "r²SCAN", "starting_structure": "a calculated one from the Alexandria database"}, "ground_state": {"method": "r²SCAN", "program": "dft", "energy_above_hull_meV_per_atom": 39, "magnetic_order": "none"}, "notes_on_the_results": {"notes": ["By Löwdin's projections, Ga's p orbital along the axis of Vzz holds 0.95 electrons, and the two across it 0.80 each on average. These counts move charge from anions to cations, so they compare only between sites with like neighbours, and to about 0.03 electron. In our tests an imbalance of under 0.2 electron followed the gradient poorly.", "At Ba, Ag and Zn, a coarser mesh of k-points may change the gradient by up to a quarter, or by 0.04 × 10²¹ V/m² where it is small."]}, "run_times": {"this_property": ["r²SCAN single point with electric field gradients (5 atoms, 3,888 k-points): 16 s on 16 vCPUs (AMD EPYC).", "r²SCAN single point with electric field gradients (5 atoms, 1,600 k-points): 29 s on 4 vCPUs (AMD EPYC).", "r²SCAN single point (5 atoms, 864 k-points): 27 s on 4 vCPUs (AMD EPYC).", "Together these used 8.0 vCPU-minutes."]}}